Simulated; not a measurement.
{"formula": "Y5NiPb3", "space_group": "P6_3/mcm", "property": "electric field gradients and quadrupole couplings", "method": {"name": "r²SCAN", "program": "our DFT code", "known_error": "In our tests on 74 crystals, 83 quadrupole couplings of various elements lay typically 10% from the measured ones, and within 25% four times in five, though small ones can be far off."}, "notes": ["The gradients are for atoms at rest. Vzz is the tensor's principal value of largest size. A coupling is the size of eQVzz/h, for the isotope's tabulated quadrupole moment Q (Stone, IAEA, INDC(NDS)-0833, 2021). A site's number counts its element's sites in the structure's order.", "Spin–orbit coupling is left out, which can move the gradients at and beside Pb. In our tests it moved some heavy elements' by next to nothing, and Bi's in Bi₂Se₃ by over half.", "The gradient at Ni is less sure than the known error says. In our repeats of gradients over 0.3 × 10²¹ V/m² that passed our other checks, our DFT code's and VASP's sizes differed by over a quarter at 17 of 48 sites of Ni and 12 of 44 of Ir, against 4% of all others.", "We haven't compared a gradient at Pb with measurement, so the known error doesn't cover it."], "caution": "Some of these results are doubtful; see the notes after them.", "values": {"sites": {"Y1": {"Vzz_1e21_V_per_m2": -0.69, "asymmetry": 0.0}, "Y2": {"Vzz_1e21_V_per_m2": 3.71, "asymmetry": 0.85}, "Ni": {"Vzz_1e21_V_per_m2": -2.26, "asymmetry": 0.0, "Vzz_axis": "along c", "isotope": "61Ni", "quadrupole_coupling_size_MHz": 8.85, "highest_NQR_line_MHz": 4.42}, "Pb": {"Vzz_1e21_V_per_m2": 29.5, "asymmetry": 0.28}}}, "structure": {"cell": {"a": 9.118, "c": 6.756}, "sites": [["Y", "4d", "1/3", "2/3", 0], ["Y", "6g", 0.2377, 0, 0.25], ["Ni", "2b", 0, 0, 0], ["Pb", "6g", 0.6002, 0, 0.25]], "relaxed_in": "r²SCAN", "starting_structure": "a calculated one from the Materials Cloud three-dimensional crystals database, as copied in the data set Massive Atomic Diversity"}, "ground_state": {"method": "r²SCAN", "program": "our DFT code", "energy_above_hull_meV_per_atom": 20, "magnetic_order": "none"}, "notes_on_the_results": {"notes": ["By Löwdin's projections, Ni's d orbitals hold 8.93 electrons, and dxy + dx²−y² − (dxz + dyz)/2 − dz² is +0.05, with z along the axis of Vzz. These counts move charge from anions to cations, so they compare only between sites with like neighbours, and to about 0.03 electron. A positive imbalance makes Vzz more positive, but uneven p orbitals, which aren't counted, often outweigh it.", "At Y1, Y2 and Pb, a coarser mesh of k-points may change the gradient by up to a quarter, or by 0.04 × 10²¹ V/m² where it is small.", "Where the asymmetry is near 1, Vzz's sign and axis say little."]}, "run_times": {"this_property": ["Our DFT code, r²SCAN single point with electric field gradients, 2 runs (18 atoms): 14 s (288 k-points) and 15 s (490 k-points) on 16 vCPUs (AMD EPYC).", "Our DFT code, r²SCAN single point (18 atoms, 288 k-points): 21 s on 16 vCPUs (AMD EPYC).", "Together these used 13 vCPU-minutes."]}}